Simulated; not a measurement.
{"formula": "AgInCr4S8", "space_group": "F-43m", "property": "lattice thermal conductivity", "of": {"temperature_K": 600}, "method": {"name": "the phonons' Boltzmann equation with three-phonon, four-phonon and isotope scattering but none by spins, and wave-like tunnelling between branches, on forces from r²SCAN", "program": "The DFT code, phono3py 4.13 and FourPhonon 1.3, with our own scripts for the force constants", "known_error": "In our test of r²SCAN near 300 K on 44 crystals that are bonded in three dimensions, it lay typically 13% above single crystals' measured values and 50% above polycrystals', and one in ten was off by a factor of 2. None of those was a metal or a magnet, or held hydrogen."}, "notes": ["The crystal is taken as perfectly ordered, and any mixing of its elements on one kind of site, as in a solid solution, would usually lower the conductivity, and greatly if their masses differ widely.", "The conductivity is a mean over directions, for the perfect lattice as it is at 0 K, whether or not that survives to this temperature.", "The force constants were fitted to the forces in 56 randomly displaced supercells, with Born charges found by perturbation theory with PBEsol+U, on the crystal as relaxed in that, with a U of 2.8 eV on Cr.", "The forces are those of the ferromagnetic state that was calculated, at 0 K. Heat that the spins carry is left out, and so is their scattering of phonons. That scattering would lower the lattice's part, above all where the spins are disordered. In our test at 300 K, MnF₂, MnO and MnTe, and NiO and Fe₂O₃ with a U, came out at 0.7 to 1.4 times their measured conductivities, but Cr₂O₃ at 3.4 times.", "The strongest bonds set the cubic forces' share, which says little of a loosely held atom.", "The carriers' medians are weighted by the heat that each mode carries, and that of the free path needn't be the product of the other two. These medians follow whichever modes still carry the heat, so more scattering can raise them.", "Branches are counted from the lowest at each wavevector.", "The phonons' mesh has 729 wavevectors, and a listed mode's share of the heat is that of all its equivalent wavevectors together. The modes nearest Γ also stand for the longer waves that the mesh misses, so their shares, and those of the lowest frequencies, depend on the mesh.", "Tunnelling between branches is in the conductivity, and is left out of the shares of the heat and of the medians.", "An element's sites are numbered in the order in which the structure lists them.", "The heat capacity and the diffusivity too are the vibrations' alone.", "Wavevectors q are in the reciprocal axes of the conventional cell.", "The remaining notes are on the crystal's structure and ground state.", "r²SCAN can choose the wrong magnetic order, or give one to a crystal that really has none."], "caution": "The crystal's structure or ground state is in some doubt; see the notes after the results.", "values": {"conductivity_W_per_m_K": 4.1, "isotopically_pure_conductivity_W_per_m_K": 4.1, "conductivity_in_100_nm_grains_W_per_m_K": 2.4, "frequency_below_which_heat_is_carried_in_100_nm_grains_cm-1": {"50%": 59, "90%": 193}, "percent_of_heat_by_the_lowest_three_branches_in_100_nm_grains": 61, "lattice_thermal_diffusivity_mm2_per_s": 1.9, "isochoric_heat_capacity_MJ_per_m3_K": 2.09, "heat_carriers": {"median_free_path_nm": 65, "median_speed_km_per_s": 2.6, "median_lifetime_ps": 27, "percent_of_heat_capacity_that_carries_half_the_heat": 0.38}, "frequency_below_which_heat_is_carried_cm-1": {"50%": 37, "90%": 157}, "percent_of_heat_by_frequency_cm-1": {"0 to 20": 14, "20 to 40": 39, "40 to 60": 17, "60 to 80": 6, "80 to 100": 2, "100 to 120": 2, "120 to 140": 5, "140 to 160": 5, "160 to 180": 1, "180 to 200": 3, "over 200": 5}, "percent_of_heat_by_branch": {"1": 26, "2": 28, "3": 23, "4": 0, "5": 0, "6": 1, "7 to 42": 21}, "modes_that_carry_the_most_heat": [{"branch": 3, "at": "q = (1/9, 1/9, 1/9)", "equivalent_wavevectors": 8, "frequency_cm-1": 36, "speed_km_per_s": 5.6, "lifetime_ps": 44, "percent_of_heat": 11.0}, {"branch": 1, "at": "q = (1/9, 1/9, 1/9)", "equivalent_wavevectors": 8, "frequency_cm-1": 17, "speed_km_per_s": 2.6, "lifetime_ps": 130, "percent_of_heat": 7.2}, {"branch": 2, "at": "q = (1/9, 1/9, 1/9)", "equivalent_wavevectors": 8, "frequency_cm-1": 17, "speed_km_per_s": 2.6, "lifetime_ps": 130, "percent_of_heat": 7.2}, {"branch": 3, "at": "q = (2/9, 0, 0)", "equivalent_wavevectors": 6, "frequency_cm-1": 38, "speed_km_per_s": 5.1, "lifetime_ps": 33, "percent_of_heat": 5.0}, {"branch": 1, "at": "q = (1/3, 1/9, 1/9)", "equivalent_wavevectors": 24, "frequency_cm-1": 34, "speed_km_per_s": 2.9, "lifetime_ps": 29, "percent_of_heat": 4.2}, {"branch": 2, "at": "q = (1/3, 1/9, 1/9)", "equivalent_wavevectors": 24, "frequency_cm-1": 35, "speed_km_per_s": 2.7, "lifetime_ps": 32, "percent_of_heat": 3.9}, {"branch": 2, "at": "q = (2/9, 2/9, 0)", "equivalent_wavevectors": 12, "frequency_cm-1": 32, "speed_km_per_s": 3.0, "lifetime_ps": 42, "percent_of_heat": 3.5}, {"branch": 1, "at": "q = (2/9, 0, 0)", "equivalent_wavevectors": 6, "frequency_cm-1": 23, "speed_km_per_s": 3.0, "lifetime_ps": 64, "percent_of_heat": 3.3}], "heat_capacity_weighted_anharmonic_linewidth_percent_of_frequency": 1.7, "cubic_forces_at_classical_thermal_displacements_percent_of_harmonic": 23, "four_phonon_percent_of_heat_carrying_phonons_scattering": 13, "tunnelling_percent_of_conductivity": 7}, "structure": {"cell": {"a": 10.245}, "sites": [["Ag", "4a", 0, 0, 0], ["In", "4c", 0.25, 0.25, 0.25], ["Cr", "16e", 0.6291, 0.6291, 0.6291], ["S", "16e", 0.3891, 0.3891, 0.3891], ["S", "16e", 0.8606, 0.8606, 0.8606]], "relaxed_in": "r²SCAN", "starting_structure": "a calculated one from the Materials Project"}, "ground_state": {"method": "r²SCAN", "program": "dft", "energy_above_hull_meV_per_atom": 0, "magnetic_order": "ferromagnetic"}, "notes_on_the_results": {"notes": ["The conductivity would be 15% higher without four-phonon scattering, and unchanged in the relaxation-time approximation.", "Our own correction for the longest sound waves, which phono3py's mesh samples poorly, gives 16% of the conductivity.", "The grains' walls are taken to scatter every phonon. The conductivity in grains includes 0.25 W/(m K) of tunnelling, which was calculated again with the walls' scattering added to the modes' widths.", "Tunnelling isn't calculated again for the mean values without four-phonon scattering and with one isotope of each element, but is held at 0.27 W/(m K).", "By the fitted force constants, the lowest optical mode at Γ is 88 cm⁻¹, with 76% of its kinetic energy on Ag; and the lowest mode of the waves that double the cell, at L, is 58 cm⁻¹, moving the atoms mostly across the wavevector, with 39% of its kinetic energy on Ag, 29% on S (17% on S2 and 11% on S1) and 24% on Cr. A mode can be low because its atoms are heavy, so these shares needn't show which atom is held most loosely.", "A separate calculation of its harmonic spectrum, by frozen waves, found no imaginary mode at its own wavevectors.", "The remaining notes are on the crystal's structure and ground state.", "The gap depends on the magnetic order: on the k-points of the final runs in r²SCAN, an order with opposed spins at +5.1 meV per Cr has a gap about 0.7 eV wider than the given order's.", "Without a U, the gap in r²SCAN of a compound with moments on an open d shell can be several times too narrow."]}, "run_times": {"this_property": ["Drawing of randomly displaced supercells: 2 s on 4 vCPUs (Intel Xeon).", "r²SCAN single point, 60 runs (spin-polarised): from 12 s (42 atoms, 9 k-points) to 59 s (70 atoms, 16 k-points) on 16 vCPUs (AMD EPYC), summing to 28 min.", "PBEsol+U single point, 3 runs (14 atoms, spin-polarised): from 14 s (4×4×4 k-mesh) to 22 s (6×6×6 k-mesh) on 4 vCPUs (AMD EPYC), summing to 51 s.", "PBEsol+U relaxation (14 atoms, 4×4×4 k-mesh, spin-polarised, 6 steps): 24 s on 4 vCPUs (AMD EPYC).", "PBEsol+U single point with band energies, 2 runs (14 atoms, 5×5×5 k-mesh, spin-polarised): 14 s (bands at 2 k-points) and 33 s (bands at 33 k-points) on 4 vCPUs (AMD EPYC).", "PBEsol+U DFPT permittivity and Born charges with their ground state (14 atoms, 5×5×5 k-mesh, 6×6×6 k-mesh for the density and further k-points of its own for the field's response, spin-polarised): 3.0 min on 16 vCPUs (AMD EPYC).", "phono3py and FourPhonon, phonon Boltzmann transport with three-phonon scattering and randomly sampled four-phonon processes, after a fit of force constants to given forces (14 atoms, 729 three-phonon q-points): 1.8 min on 16 vCPUs (Intel Xeon).", "Together these used 8.8 vCPU-hours."]}}